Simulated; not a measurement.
{"material": "amorphous Hf₅₇Si₂₄Mg₁₉ oxide", "family": "amorphous high-κ oxides", "design": {"base": "Hf", "second": "Si", "second_percent": 24, "third": "Mg", "third_percent": 19, "fourth": null, "fourth_percent": 0, "nitrogen": 0}, "nominal_atomic_percent": {"Hf": 20.28, "Mg": 6.76, "O": 64.41, "Si": 8.54}, "method": "The learned potential PET-MAD-S 1.6 cooled 6 melts of about 99 atoms (starting temperature 4100 to 4400 K) at 90 to 96 K/ps, with its pressure corrected to DFT's, to 45% of their starting temperature, and then to 300 K in a few ps. r²SCAN+rVV10 then relaxed each glass's atoms and volume at 0 K. Springs kept the hot anions from pairing. So fast a quench leaves more disorder than a real glass has, and the composition may really crystallise or unmix. VASP then calculated the cells in r²SCAN+rVV10 at one k-point, without spin. A learned potential proposes how the ions follow a strain or a field, and directions in which it slides are pinned. That can leave one cell's modulus a fifth too high. The moduli are Voigt's averages, an upper bound. Neighbours are counted within 1.32 times the cation's usual distance to its three nearest anions, and their means are over the cations. The mean bond length averages each kind of bond's median. The formation energy is from the elements' crystals and molecules, with no correction. The electrons' responses are plain r²SCAN's. The spectrum is of independent electrons on a finer mesh, with the empty bands raised by HSE06's shift. Tauc's line is fitted where α is 30,000 to 200,000 per cm, and no gap is given where it ends well below the cells' lowest transitions. The index is at 633 nm, from ε∞ in a finite field, with that spectrum's dispersion.", "check_against_measurements": {"summary": "Against measurements on dense films and bulk glasses of oxides and oxynitrides, this method's mean error, and its root-mean-square error in a change, were: density 1% low and 5% (45 cases); Young's modulus 18% low and 21% (29 cases); index 1% high and 3% (34 cases); dielectric constant κ 3% low and 37% (76 cases); Tauc gap 13% low and 23% (31 cases, and 1 with no value). Over amorphous materials of all sorts, they were 1% high and 2% for 50 bond lengths, and 1% high and 13% for 53 coordination numbers. No formation energy or thermal conductivity was compared.", "properties": {"density": {"bar": "met", "least_change_taken_as_resolved": "12%"}, "Young's modulus": {"bar": "missed, with an error in a change of 21% (23% among films), against a bar of 11% and 64% for predicting no change", "least_change_taken_as_resolved": "26%"}, "refractive index": {"bar": "missed, with an error in a change of 4.1% among films, against a bar of 3.5% and 19% for predicting no change", "least_change_taken_as_resolved": "7%"}, "dielectric constant κ": {"bar": "missed, with an error in a change of 37% (45% among films), against a bar of 15% and 90% for predicting no change", "least_change_taken_as_resolved": "57%"}, "Tauc gap": {"bar": "missed, with an error in a change of 23%, against a bar of 9% and 39% for predicting no change", "least_change_taken_as_resolved": "26%"}, "mean bond length": {"bar": "missed, with an error in a change of 2.7% among films, against a bar of 2% and 22% for predicting no change", "least_change_taken_as_resolved": "4%"}, "mean coordination number": {"bar": "missed, with an error in a change of 13% (15% among films), against a bar of 10% and 69% for predicting no change", "least_change_taken_as_resolved": "17%"}}}, "density_g_per_cm3": {"mean": 6.85, "standard_error": 0.067, "cells": 6}, "youngs_modulus_gpa": {"mean": 119.638, "standard_error": 6.671, "cells": 6}, "refractive_index": {"mean": 1.889, "standard_error": 0.007, "cells": 4}, "static_dielectric_constant": {"mean": 13.305, "standard_error": 0.788, "cells": 4}, "tauc_gap_ev": {"mean": 5.761, "standard_error": 0.058, "cells": 4}, "mean_coordination": {"mean": 5.434, "standard_error": 0.059, "cells": 6}, "mean_bond_length_angstrom": {"mean": 2.006, "standard_error": 0.003, "cells": 6}, "formation_energy_ev_per_atom": {"mean": -3.417, "standard_error": 0.005, "cells": 6}, "neighbours": {"Hf": {"O": {"number": 6.165, "median_distance_angstrom": 2.1}}, "Mg": {"O": {"number": 5.025, "median_distance_angstrom": 2.038}}, "O": {"Hf": {"number": 1.943, "median_distance_angstrom": 2.1}, "Mg": {"number": 0.523, "median_distance_angstrom": 2.038}, "Si": {"number": 0.534, "median_distance_angstrom": 1.63}}, "Si": {"O": {"number": 4.02, "median_distance_angstrom": 1.63}}}, "spectrum": {"note": "Near and below the gap it includes the defect states that so fast a quench leaves.", "photon_energy_ev": [4.8, 5.3, 5.8, 6.3, 6.8, 7.3, 7.8, 8.3, 8.8], "epsilon_2": [0.0, 0.002, 0.046, 0.314, 1.044, 2.206, 3.386, 3.829, 3.938]}, "notes_on_the_results": {"remarks": ["HSE06's highest filled and lowest empty levels at Γ, which may be a defect's, lie 5.64, 5.24, 5.79, 5.37 eV apart in the cells. It puts the six levels on each side of the gap 1.13 eV further apart, on average, than r²SCAN does.", "Tauc's line is fitted to the cells' mean r²SCAN spectrum of independent electrons, raised by that much, where α is 30,000 to 200,000 cm⁻¹. α first reaches 10,000 cm⁻¹ at 5.90 eV and 100,000 cm⁻¹ at 6.60 eV.", "The cells' own indices are 1.886, 1.896, 1.904, 1.872, and those cells' mean density is 6.787 g/cm³."]}, "run_times": ["melt and quench on the learned potential PET-MAD-S 1.6 (with VASP's single points, to correct its pressure), 6 runs (98 to 101 atoms): 4,608 to 4,715 s each on 4 vCPUs (AMD EPYC).", "r²SCAN+rVV10 relaxation in VASP, 6 runs (98 to 101 atoms): 288 to 470 s each on 16 vCPUs (AMD EPYC, Intel Xeon).", "r²SCAN response to a field in VASP, 4 runs (98 to 101 atoms): 1,195 to 1,464 s each on 16 vCPUs (AMD EPYC).", "r²SCAN+rVV10 force constants in VASP, 4 runs (98 to 101 atoms): 460 to 726 s each on 16 vCPUs (AMD EPYC, Intel Xeon).", "r²SCAN+rVV10 elastic constants in VASP, 6 runs (98 to 101 atoms): 658 to 1,280 s each on 16 vCPUs (AMD EPYC, Intel Xeon).", "HSE06 levels in VASP, 4 runs (98 to 101 atoms): 162 to 203 s each on 16 vCPUs (AMD EPYC).", "r²SCAN optical spectrum in VASP, 4 runs (98 to 101 atoms): 353 to 685 s each on 16 vCPUs (AMD EPYC, Intel Xeon).", "r²SCAN response to a field in VASP (again, by damped steps, as the Born charges had missed their sum rule) (98 atoms): 2,490 s on 16 vCPUs (AMD EPYC)."]}